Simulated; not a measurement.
{"material": "Pt₂Si on GaSb(110)", "family": "semiconductors under one contact", "design": {"semiconductor": "GaSb", "face": "(110)", "contact": "Pt2Si"}, "name": "Pt₂Si on GaSb(110)", "semiconductor": "GaSb", "semiconductor_face": "(110)", "contact": "Pt2Si", "contact_structure": "ThH₂ type", "contact_space_group": "I4/mmm", "spin": "none, so any magnetic order is left out", "terminating_element": null, "segregated_element": null, "method": "Periodic cells of alternating semiconductor and contact, each with two interfaces and its own orientation of the contact, which takes the strain. The learned potential PET-MAD chose each cell's endings and arrangement. Our DFT code then relaxed all but the semiconductor's middle in r²SCAN (PAW, 480 eV). A barrier joins r²SCAN's Fermi level to the bulk's HSE06 band edges through the electrostatic potential in that middle, with spin–orbit coupling in the valence edge. It and the interface energy are means of the cell's two interfaces. The interface energy is against the bulk semiconductor and the strained contact, whose strain energy is the learned potential's, at the chemical potentials given, which are in the middle of any range that is left free, and against the pure element for any added atoms. That with no reservoir has each cell at the potentials that favour it least, of those that the two crystals allow. A relaxation has settled once its forces are under 0.12 eV/Å and the next step promises under 0.03 eV, or once they are under 0.35 eV/Å and two steps have gained under 0.03 eV.", "check_against_measurements": {"summary": "The calculated electron barriers were compared with 84 published values, for cleanly laid metals and a few silicides on 16 semiconductors, and their difference between two semiconductors under one contact was 0.42 eV off (root mean square), or 0.38 eV without two partly finished cases. Diamond, SiC, GaN and ZnO were then set aside, as their barriers had been 0.6 to 1.2 eV off in separate checks of changing the contact, and on the other eleven it was 0.30 eV off, against 0.58 eV for predicting none, with barriers that were 0.16 eV too low on average, and nearly 0.4 eV on ZnS, ZnTe and CdTe. The difference between two contacts on one III–V crystal was worse than predicting none, and so was that between two nitrides or other such compounds on Si or Ge. On Ge, counting a later comparison, six of the seven contacts that were calculated under 0.35 eV measure 0.49 to 0.60. The ordered alloys, InAs, GaSb, AlSb, AlP, BP, BAs, BeTe, CdSe, the polar faces of CdS, compound contacts on any of these but Si and Ge, hole barriers, interface energies and the effect of changing the face are unchecked.", "properties": {"electron barrier": {"bar": "missed, with an error in a change of 0.42 eV, against a bar of 0.40 and 1.50 for predicting no change, once two partly finished cases are counted", "least_change_taken_as_resolved": "0.45 eV"}}, "failed": {"a barrier's change between two contacts on one III–V crystal": "an error in a change of 0.22 eV, against a bar of 0.40 and 0.17 for predicting no change", "a barrier's change between two nitrides or other such compounds on Si or Ge": "an error in a change of 0.36 eV, against a bar of 0.40 and 0.26 for predicting no change"}}, "notes": ["with one cell, the barrier is that of the arrangement found, and another search could give a different one", "every interface is clean and at 0 K; the search lets the outer 3 to 4 Å of each crystal mix, which for a reactive metal can take up most or all of the contact, as that may be only 11 Å thick", "the search is short and can miss the lowest arrangement, and the barriers have no image lowering or band bending", "the k-mesh is shifted to leave out the zone's centre, so states at a band's very edge aren't sampled; a negative barrier means that the Fermi level lies in the band, and its size is rough", "VASP supplied the band edges' small steps from the k-mesh to the true extrema, and the spin–orbit shift"], "caution": "Some of these results are doubtful; see the notes after them.", "electron_barrier_eV": 0.25, "hole_barrier_eV": 0.28, "hse06_band_gap_eV": 0.54, "interface_energy_J_per_m2": 0.58, "interface_energy_with_no_reservoir_J_per_m2": 1.1, "values_are": "means over the cells", "cells_without_a_result": 0, "barrier_standard_error_eV": 0.14, "barrier_standard_error_is": "from the 0.14 eV by which such a contact's cells usually scatter", "chemical_potentials_against_the_elements_eV": {"Ga": -0.23, "Sb": -0.23, "Pt": -0.58, "Si": -1.16}, "cells": [{"contact_face": "(110)", "contact_strains_percent": [3.7, 2.9], "area_angstrom2": 106.4, "formula": "Ga52Pt72Sb52Si30", "electron_barrier_eV": 0.25, "hole_barrier_eV": 0.28, "interface_energy_J_per_m2": 0.58, "k_mesh": [4, 2, 1], "largest_force_eV_per_angstrom": 0.104, "relaxation_settled": true, "thickest_mixed_layer_angstrom": 0.0, "contact_atoms": 102, "contact_atoms_over_3.6_angstrom_from_the_semiconductors": 76, "structure_from_the_learned_potential": {"lattice_angstrom": [[0.0, 6.132, 0.0], [-17.344, 0.0, 0.0], [-4.344, 0.001, 43.707]], "species": ["Pt", "Pt", "Pt", "Pt", "Pt", "Pt", "Pt", "Pt", "Pt", "Pt", "Pt", "Pt", "Si", "Si", "Si", "Si", "Si", "Si", "Pt", "Pt", "Pt", "Pt", "Pt", "Pt", "Pt", "Pt", "Pt", "Pt", "Pt", "Pt", "Ga", "Ga", "Ga", "Ga", "Sb", "Sb", "Sb", "Sb", "Sb", "Sb", "Sb", "Ga", "Ga", "Sb", "Ga", "Ga", "Ga", "Ga", "Ga", "Sb", "Sb", "Ga", "Sb", "Sb", "Sb", "Sb", "Sb", "Sb", "Ga", "Ga", "Ga", "Ga", "Sb", "Sb", "Sb", "Sb", "Ga", "Ga", "Ga", "Ga", "Sb", "Sb", "Sb", "Sb", "Ga", "Ga", "Ga", "Ga", "Sb", "Sb", "Sb", "Sb", "Ga", "Ga", "Ga", "Ga", "Sb", "Sb", "Sb", "Sb", "Ga", "Ga", "Ga", "Ga", "Sb", "Sb", "Sb", "Sb", "Ga", "Ga", "Ga", "Ga", "Ga", "Ga", "Sb", "Sb", "Sb", "Ga", "Ga", "Sb", "Sb", "Sb", "Ga", "Ga", "Ga", "Sb", "Sb", "Ga", "Ga", "Ga", "Sb", "Ga", "Ga", "Sb", "Sb", "Sb", "Sb", "Sb", "Sb", "Sb", "Ga", "Ga", "Ga", "Ga", "Pt", "Pt", "Pt", "Pt", "Pt", "Pt", "Pt", "Pt", "Pt", "Pt", "Pt", "Pt", "Si", "Si", "Si", "Si", "Si", "Si", "Pt", "Pt", "Pt", "Pt", "Pt", "Pt", "Pt", "Pt", "Pt", "Pt", "Pt", "Pt", "Si", "Si", "Si", "Si", "Si", "Si", "Pt", "Pt", "Pt", "Pt", "Pt", "Pt", "Pt", "Pt", "Pt", "Pt", "Pt", "Pt", "Si", "Si", "Si", "Si", "Si", "Si", "Pt", "Pt", "Pt", "Pt", "Pt", "Pt", "Pt", "Pt", "Pt", "Pt", "Pt", "Pt", "Si", "Si", "Si", "Si", "Si", "Si"], "cartesian_positions_angstrom": [[-2.892, 3.475, -16.675], [-5.778, 3.472, -16.675], [-8.663, 3.477, -16.669], [-0.008, 3.476, -16.667], [-0.01, 0.388, -16.665], [-8.66, 0.386, -16.665], [-5.776, 0.395, -16.666], [-2.894, 0.393, -16.664], [-11.545, 0.404, -16.616], [-14.469, 0.403, -16.615], [-11.552, 3.464, -16.613], [-14.463, 3.467, -16.612], [-13.004, 5.006, -15.287], [-4.333, 1.946, -15.268], [-15.923, 1.943, -15.249], [-10.086, 1.942, -15.25], [-7.193, 4.996, -15.237], [-1.472, 4.997, -15.235], [-0.172, 0.504, -13.931], [-8.494, 0.501, -13.932], [-0.165, 3.364, -13.925], [-8.5, 3.361, -13.926], [-5.727, 3.48, -13.911], [-2.938, 3.478, -13.911], [-2.935, 0.416, -13.904], [-5.731, 0.415, -13.906], [-14.604, 0.288, -13.843], [-11.406, 0.285, -13.844], [-11.44, 3.538, -13.82], [-14.566, 3.537, -13.818], [-16.292, 4.997, -12.535], [-9.716, 4.995, -12.534], [-4.33, 5.033, -12.49], [-13.004, 5.01, -12.327], [-7.024, 1.935, -12.19], [-1.636, 1.935, -12.188], [-11.578, 1.889, -11.78], [-14.419, 1.889, -11.778], [-17.249, 4.692, -9.92], [-8.759, 4.695, -9.918], [-4.333, 4.517, -9.862], [-2.065, 3.078, -9.775], [-6.604, 3.078, -9.775], [-13.004, 4.656, -9.675], [-15.181, 3.136, -9.525], [-10.826, 3.137, -9.524], [-4.334, 6.105, -7.666], [0.003, 6.094, -7.627], [-8.67, 6.096, -7.625], [-2.146, 1.52, -7.624], [-6.522, 1.522, -7.624], [-13.006, 0.071, -7.527], [-15.197, 1.502, -7.512], [-10.815, 1.501, -7.512], [-13.008, 4.599, -5.42], [-8.672, 4.599, -5.42], [-4.336, 4.599, -5.42], [0.0, 4.599, -5.42], [-10.84, 3.066, -5.42], [-6.504, 3.066, -5.42], [-2.168, 3.066, -5.42], [-15.176, 3.066, -5.42], [-10.84, 1.533, -3.252], [-6.504, 1.533, -3.252], [-2.168, 1.533, -3.252], [-15.176, 1.533, -3.252], [-8.672, 0.0, -3.252], [-4.336, 0.0, -3.252], [0.0, 0.0, -3.252], [-13.008, 0.0, -3.252], [-8.672, 4.599, -1.084], [-4.336, 4.599, -1.084], [0.0, 4.599, -1.084], [-13.008, 4.599, -1.084], [-6.504, 3.066, -1.084], [-2.168, 3.066, -1.084], [-15.176, 3.066, -1.084], [-10.84, 3.066, -1.084], [-6.504, 1.533, 1.084], [-2.168, 1.533, 1.084], [-15.176, 1.533, 1.084], [-10.84, 1.533, 1.084], [-4.336, 0.0, 1.084], [0.0, 0.0, 1.084], [-13.008, 0.0, 1.084], [-8.672, 0.0, 1.084], [-4.336, 4.599, 3.252], [0.0, 4.599, 3.252], [-13.008, 4.599, 3.252], [-8.672, 4.599, 3.252], [-2.168, 3.066, 3.252], [-15.176, 3.066, 3.252], [-10.84, 3.066, 3.252], [-6.504, 3.066, 3.252], [-2.168, 1.533, 5.42], [-15.176, 1.533, 5.42], [-10.84, 1.533, 5.42], [-6.504, 1.533, 5.42], [0.0, 0.0, 5.42], [-13.008, 0.0, 5.42], [-8.672, 0.0, 5.42], [-4.336, 0.0, 5.42], [-15.159, 3.11, 7.527], [-2.194, 3.11, 7.528], [-0.004, 4.604, 7.585], [-12.983, 4.604, 7.609], [-4.369, 4.605, 7.611], [-6.525, 3.046, 7.613], [-10.825, 3.047, 7.612], [-8.675, 4.618, 7.646], [-15.164, 1.533, 9.636], [-2.195, 1.536, 9.64], [-0.009, 0.095, 9.684], [-4.324, 6.115, 9.808], [-13.034, 6.113, 9.806], [-10.87, 1.518, 9.817], [-6.488, 1.519, 9.82], [-8.678, 6.117, 9.883], [-15.179, 3.141, 11.672], [-2.174, 3.146, 11.675], [-0.004, 4.672, 11.834], [-10.958, 3.088, 11.953], [-6.401, 3.092, 11.955], [-8.679, 4.513, 12.053], [-4.238, 4.702, 12.089], [-13.119, 4.702, 12.088], [-1.428, 1.897, 13.935], [-15.93, 1.902, 13.938], [-11.372, 1.941, 14.365], [-5.98, 1.941, 14.364], [-0.006, 5.018, 14.487], [-8.679, 5.041, 14.671], [-14.066, 5.003, 14.7], [-3.295, 5.004, 14.701], [-1.571, 3.544, 15.981], [-15.793, 3.545, 15.984], [-15.754, 0.295, 16.003], [-1.607, 0.298, 16.007], [-10.08, 0.422, 16.081], [-7.281, 0.423, 16.081], [-7.286, 3.484, 16.086], [-10.075, 3.486, 16.088], [-12.85, 3.372, 16.094], [-4.511, 3.374, 16.098], [-12.842, 0.507, 16.102], [-4.518, 0.507, 16.102], [-11.541, 5.002, 17.409], [-5.819, 5.003, 17.409], [-14.436, 1.948, 17.413], [-2.925, 1.947, 17.415], [-8.68, 1.951, 17.442], [-0.008, 5.012, 17.452], [-1.464, 3.47, 18.778], [-15.9, 3.47, 18.779], [-1.471, 0.408, 18.78], [-15.892, 0.408, 18.78], [-7.241, 0.398, 18.841], [-10.122, 0.399, 18.841], [-13.008, 0.391, 18.836], [-4.356, 0.393, 18.836], [-4.353, 3.48, 18.84], [-13.01, 3.479, 18.839], [-10.125, 3.477, 18.85], [-7.238, 3.478, 18.85], [-8.681, 5.004, 20.212], [-5.789, 1.937, 20.198], [-14.466, 5.003, 20.181], [-11.573, 1.937, 20.197], [-2.895, 5.003, 20.181], [-0.009, 1.939, 20.15], [-10.131, 0.403, 21.576], [-7.232, 3.467, 21.578], [-15.914, 0.405, 21.551], [-13.026, 3.468, 21.572], [-4.337, 0.402, 21.57], [-1.448, 3.467, 21.552], [-7.232, 0.403, 21.576], [-4.337, 3.467, 21.573], [-13.026, 0.401, 21.57], [-10.131, 3.466, 21.579], [-1.449, 0.405, 21.551], [-15.914, 3.466, 21.552], [-11.58, 5.003, 22.938], [-8.68, 1.936, 22.94], [-0.008, 5.004, 22.935], [-14.471, 1.936, 22.936], [-5.78, 5.003, 22.939], [-2.889, 1.936, 22.937], [-13.025, 0.402, 24.306], [-10.13, 3.466, 24.301], [-1.448, 0.404, 24.321], [-15.914, 3.466, 24.32], [-7.231, 0.402, 24.305], [-4.336, 3.466, 24.305], [-10.13, 0.401, 24.305], [-7.231, 3.465, 24.302], [-15.913, 0.403, 24.321], [-13.025, 3.465, 24.304], [-4.337, 0.401, 24.307], [-1.448, 3.465, 24.322], [-14.465, 5.0, 25.69], [-11.571, 1.935, 25.68], [-2.894, 5.001, 25.691], [-0.007, 1.937, 25.72], [-8.679, 5.002, 25.667], [-5.788, 1.935, 25.68]]}, "structure_relaxed_in_r2scan": {"lattice_angstrom": [[0.0, 6.132, 0.0], [-17.344, 0.0, 0.0], [-4.349, 0.008, 43.722]], "species": ["Pt", "Pt", "Pt", "Pt", "Pt", "Pt", "Pt", "Pt", "Pt", "Pt", "Pt", "Pt", "Si", "Si", "Si", "Si", "Si", "Si", "Pt", "Pt", "Pt", "Pt", "Pt", "Pt", "Pt", "Pt", "Pt", "Pt", "Pt", "Pt", "Ga", "Ga", "Ga", "Ga", "Sb", "Sb", "Sb", "Sb", "Sb", "Sb", "Sb", "Ga", "Ga", "Sb", "Ga", "Ga", "Ga", "Ga", "Ga", "Sb", "Sb", "Ga", "Sb", "Sb", "Sb", "Sb", "Sb", "Sb", "Ga", "Ga", "Ga", "Ga", "Sb", "Sb", "Sb", "Sb", "Ga", "Ga", "Ga", "Ga", "Sb", "Sb", "Sb", "Sb", "Ga", "Ga", "Ga", "Ga", "Sb", "Sb", "Sb", "Sb", "Ga", "Ga", "Ga", "Ga", "Sb", "Sb", "Sb", "Sb", "Ga", "Ga", "Ga", "Ga", "Sb", "Sb", "Sb", "Sb", "Ga", "Ga", "Ga", "Ga", "Ga", "Ga", "Sb", "Sb", "Sb", "Ga", "Ga", "Sb", "Sb", "Sb", "Ga", "Ga", "Ga", "Sb", "Sb", "Ga", "Ga", "Ga", "Sb", "Ga", "Ga", "Sb", "Sb", "Sb", "Sb", "Sb", "Sb", "Sb", "Ga", "Ga", "Ga", "Ga", "Pt", "Pt", "Pt", "Pt", "Pt", "Pt", "Pt", "Pt", "Pt", "Pt", "Pt", "Pt", "Si", "Si", "Si", "Si", "Si", "Si", "Pt", "Pt", "Pt", "Pt", "Pt", "Pt", "Pt", "Pt", "Pt", "Pt", "Pt", "Pt", "Si", "Si", "Si", "Si", "Si", "Si", "Pt", "Pt", "Pt", "Pt", "Pt", "Pt", "Pt", "Pt", "Pt", "Pt", "Pt", "Pt", "Si", "Si", "Si", "Si", "Si", "Si", "Pt", "Pt", "Pt", "Pt", "Pt", "Pt", "Pt", "Pt", "Pt", "Pt", "Pt", "Pt", "Si", "Si", "Si", "Si", "Si", "Si"], "cartesian_positions_angstrom": [[-2.893, 3.477, -16.683], [-5.771, 3.477, -16.683], [-8.654, 3.454, -16.676], [-0.011, 3.455, -16.677], [-0.016, 0.394, -16.676], [-8.648, 0.394, -16.676], [-5.774, 0.383, -16.671], [-2.891, 0.384, -16.672], [-11.544, 0.373, -16.617], [-14.464, 0.372, -16.616], [-11.545, 3.474, -16.619], [-14.464, 3.474, -16.619], [-13.004, 4.981, -15.266], [-4.332, 1.94, -15.279], [-15.922, 1.927, -15.258], [-10.087, 1.927, -15.255], [-7.196, 4.986, -15.236], [-1.468, 4.987, -15.237], [-0.153, 0.507, -13.942], [-8.509, 0.506, -13.942], [-0.146, 3.355, -13.933], [-8.517, 3.355, -13.932], [-5.745, 3.461, -13.908], [-2.919, 3.462, -13.908], [-2.918, 0.424, -13.902], [-5.745, 0.425, -13.902], [-14.521, 0.322, -13.834], [-11.488, 0.32, -13.835], [-11.472, 3.502, -13.832], [-14.535, 3.5, -13.832], [-16.254, 4.995, -12.573], [-9.754, 4.995, -12.572], [-4.332, 5.027, -12.487], [-13.004, 4.976, -12.328], [-7.051, 1.934, -12.159], [-1.615, 1.934, -12.159], [-11.59, 1.896, -11.731], [-14.413, 1.897, -11.731], [-17.247, 4.731, -9.937], [-8.763, 4.732, -9.936], [-4.333, 4.518, -9.861], [-2.05, 3.093, -9.761], [-6.617, 3.094, -9.761], [-13.005, 4.646, -9.664], [-15.204, 3.162, -9.496], [-10.806, 3.163, -9.495], [-4.334, 6.111, -7.671], [-0.003, 6.096, -7.626], [-8.665, 6.097, -7.626], [-2.146, 1.527, -7.613], [-6.523, 1.528, -7.613], [-13.007, 0.074, -7.528], [-15.203, 1.5, -7.502], [-10.811, 1.5, -7.503], [-13.008, 4.599, -5.42], [-8.672, 4.599, -5.42], [-4.336, 4.599, -5.42], [0.0, 4.599, -5.42], [-10.84, 3.066, -5.42], [-6.504, 3.066, -5.42], [-2.168, 3.066, -5.42], [-15.176, 3.066, -5.42], [-10.84, 1.533, -3.252], [-6.504, 1.533, -3.252], [-2.168, 1.533, -3.252], [-15.176, 1.533, -3.252], [-8.672, 0.0, -3.252], [-4.336, 0.0, -3.252], [0.0, 0.0, -3.252], [-13.008, 0.0, -3.252], [-8.672, 4.599, -1.084], [-4.336, 4.599, -1.084], [0.0, 4.599, -1.084], [-13.008, 4.599, -1.084], [-6.504, 3.066, -1.084], [-2.168, 3.066, -1.084], [-15.176, 3.066, -1.084], [-10.84, 3.066, -1.084], [-6.504, 1.533, 1.084], [-2.168, 1.533, 1.084], [-15.176, 1.533, 1.084], [-10.84, 1.533, 1.084], [-4.336, 0.0, 1.084], [0.0, 0.0, 1.084], [-13.008, 0.0, 1.084], [-8.672, 0.0, 1.084], [-4.336, 4.599, 3.252], [0.0, 4.599, 3.252], [-13.008, 4.599, 3.252], [-8.672, 4.599, 3.252], [-2.168, 3.066, 3.252], [-15.176, 3.066, 3.252], [-10.84, 3.066, 3.252], [-6.504, 3.066, 3.252], [-2.168, 1.533, 5.42], [-15.176, 1.533, 5.42], [-10.84, 1.533, 5.42], [-6.504, 1.533, 5.42], [0.0, 0.0, 5.42], [-13.008, 0.0, 5.42], [-8.672, 0.0, 5.42], [-4.336, 0.0, 5.42], [-15.16, 3.112, 7.524], [-2.191, 3.112, 7.524], [-0.003, 4.606, 7.581], [-12.983, 4.605, 7.608], [-4.368, 4.606, 7.608], [-6.528, 3.05, 7.611], [-10.823, 3.05, 7.611], [-8.675, 4.628, 7.65], [-15.158, 1.535, 9.624], [-2.197, 1.536, 9.624], [-0.005, 0.099, 9.681], [-4.327, 6.117, 9.805], [-13.028, 6.116, 9.804], [-10.872, 1.528, 9.805], [-6.483, 1.528, 9.806], [-8.678, 6.132, 9.892], [-15.16, 3.168, 11.643], [-2.196, 3.169, 11.643], [-0.006, 4.664, 11.818], [-10.972, 3.108, 11.938], [-6.385, 3.11, 11.939], [-8.679, 4.517, 12.05], [-4.234, 4.74, 12.106], [-13.122, 4.74, 12.105], [-1.416, 1.904, 13.885], [-15.939, 1.905, 13.886], [-11.4, 1.942, 14.331], [-5.957, 1.942, 14.33], [-0.007, 4.984, 14.485], [-8.68, 5.034, 14.668], [-14.106, 5.003, 14.736], [-3.254, 5.002, 14.736], [-1.535, 3.506, 15.991], [-15.825, 3.507, 15.991], [-15.84, 0.332, 15.995], [-1.52, 0.33, 15.994], [-10.096, 0.433, 16.074], [-7.264, 0.434, 16.073], [-7.265, 3.466, 16.08], [-10.096, 3.467, 16.081], [-12.869, 3.364, 16.1], [-4.492, 3.364, 16.1], [-12.862, 0.512, 16.108], [-4.499, 0.512, 16.109], [-11.546, 4.994, 17.407], [-5.816, 4.994, 17.406], [-14.436, 1.935, 17.42], [-2.924, 1.934, 17.42], [-8.68, 1.947, 17.451], [-0.008, 4.989, 17.426], [-1.467, 3.481, 18.78], [-15.894, 3.481, 18.78], [-1.468, 0.38, 18.778], [-15.893, 0.38, 18.778], [-7.239, 0.391, 18.841], [-10.122, 0.391, 18.841], [-12.998, 0.402, 18.842], [-4.364, 0.402, 18.842], [-4.358, 3.462, 18.844], [-13.003, 3.462, 18.843], [-10.12, 3.484, 18.854], [-7.241, 3.484, 18.854], [-8.68, 5.006, 20.209], [-5.802, 1.938, 20.202], [-14.449, 5.0, 20.187], [-11.559, 1.938, 20.203], [-2.912, 5.0, 20.188], [-0.008, 1.929, 20.147], [-10.129, 0.401, 21.58], [-7.234, 3.47, 21.584], [-15.91, 0.4, 21.551], [-13.023, 3.464, 21.579], [-4.345, 0.406, 21.578], [-1.448, 3.467, 21.552], [-7.233, 0.402, 21.579], [-4.338, 3.464, 21.579], [-13.017, 0.406, 21.578], [-10.127, 3.47, 21.584], [-1.451, 0.4, 21.551], [-15.913, 3.467, 21.552], [-11.577, 5.0, 22.945], [-8.681, 1.934, 22.946], [-0.009, 5.002, 22.941], [-14.48, 1.934, 22.943], [-5.784, 5.0, 22.945], [-2.882, 1.934, 22.943], [-13.016, 0.407, 24.31], [-10.127, 3.47, 24.308], [-1.451, 0.4, 24.333], [-15.913, 3.467, 24.331], [-7.233, 0.401, 24.311], [-4.338, 3.463, 24.309], [-10.129, 0.402, 24.311], [-7.235, 3.471, 24.308], [-15.911, 0.4, 24.332], [-13.024, 3.464, 24.309], [-4.345, 0.407, 24.31], [-1.449, 3.468, 24.331], [-14.449, 5.0, 25.698], [-11.559, 1.939, 25.688], [-2.913, 5.0, 25.698], [-0.009, 1.93, 25.736], [-8.681, 5.006, 25.683], [-5.803, 1.939, 25.688]]}}], "notes_on_the_results": {"notes": ["the search could add or remove atoms at the chemical potentials given, as if from a reservoir, and the interface energy includes what that gained; had the two crystals been their only source, with pure elements left over, the same cells would give 1.10 J/m², or less if those elements reacted in turn", "the learned potential has this contact's own cell up to 4% from r²SCAN's, so its choice of cells, and the strain energy that the interface energy rests on, are less sure", "the calculated gap is 0.2 to 0.4 eV narrower than the measured one"]}, "run_times": ["structure search with the learned potential PET-MAD (206 atoms): 707 s on 16 vCPUs (Intel Xeon).", "r²SCAN relaxation in our DFT code (206 atoms): 365 s on 60 vCPUs (Intel Xeon).", "r²SCAN single point in our DFT code (206 atoms): 1,113 s on 60 vCPUs (Intel Xeon)."]}